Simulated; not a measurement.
{"material": "amorphous ZnSnO₃", "defect": "O vacancy", "method": "These results are calculated by density functional theory, in the hybrid HSE06 unless a key names another functional. The film is modelled by 6 periodic cells, with no surface, which were chosen from 8 for a low energy and a wide gap. First the learned potential PET-MAD-S 1.6 quenched them from the melt at about 60 K/ps, with springs to keep hot anions from pairing. r²SCAN then aged each by keeping whichever of over 100 local disturbances lowered it, and r²SCAN+rVV10 relaxed it to zero stress. Plain r²SCAN then relaxed its atoms once more. Each site is a random O atom of a cell. The film only relaxes about the defect, and isn't melted or annealed with it. The search can move the defect by a bond or more, and to another place at each charge. Our plane-wave PAW DFT code relaxed each charge at fixed volume and spin, first in r²SCAN (500 eV) from distorted starts and from the neighbouring charges' structures, and then in HSE06 (450 eV) from the best of those, at the k-point (¼, ¼, ¼), with Γ too for the band edges. Spin–orbit coupling and zero-point motion are left out. Charged cells have Kumagai and Oba's correction, and vertical levels that of Gake et al., both in our own code, with the film's dielectric constants from perturbation theory in r²SCAN, at Γ in one to three of its cells.", "known_error": "In our tests, mostly on vacancies, H and main-group guests in oxides and nitrides, a site's thermodynamic level in HSE06 moved by 0.05 eV in VASP at the same structures (root mean square), by 0.2 in a cell four times as large, and by 0.2 with 60% more starts, which moved a mean of six sites by 0.1. Most hardly moved, and a few by 1 eV or more. Those starts moved HSE06's vertical levels by 0.4 eV, and formation energies in both HSE06 and r²SCAN by 0.2, apart from two sites in Si₃N₄. Where we compared them, HSE06's gaps of such cells lay from about 1.5 eV under measured ones (SiO₂ and AlN) to about 1 over (Nb₂O₅), so whether a level near an edge is in a real film's gap isn't settled.", "check_against_measurements": "In HSE06, eleven vertical levels in amorphous oxides were 0.9 eV from measured absorption, photoemission and detrapping energies (root mean square), which misses our bar of 0.6, though an absorption also has the attraction that these leave out. The error in a change was 1.2 eV, against 2.1 for predicting none. HSE06's thermodynamic levels in two silicate glasses failed against redox potentials in melts: under 80% of pairs were in order, and changes were worse than predicting none. A melt compensates each charge and these cells don't, and the errors follow the defect's charge, by about 1 eV for each unit.", "definitions": "A level is the Fermi level at which two relaxed charges are equal in energy, whatever barrier lies between them. A vertical level keeps the atoms of its first charge, and has no attraction between electron and hole. Each method's edges are its own highest filled and lowest empty levels of the same cell with nothing added. They can be tail states, and they and the film's own traps can lie on the miscoordinated atoms that a fast quench leaves. U is the level at which a charge gains an electron less that at which it loses one. It is given only at sites where every carrier is on or beside the defect, so its mean needn't be the difference of the mean levels. A carrier counts as spread if under about half of it lies in a sphere of 15 atoms' volume. So small a cell can't hold a shallow, hydrogen-like state. A state with no unpaired electron is spin-restricted. Each method has its own state of each charge, which is the lowest that it found, except that one with a spread carrier has to be 0.7 eV lower to count, and one with a carrier trapped elsewhere 0.5 eV. Charges that weren't tried can be lower, as the film itself can trap further carriers. A bond is any contact within 0.45 Å of the covalent radii's sum that no third atom bridges at over 80°. Formation energies have the Fermi level at the method's own valence edge, and exchange atoms with O₂ molecules. They leave out what the glass itself gained, where undoing the defect shows a gain. That as first relaxed is of the vacancy where it was made, with no search. An atom's spin or share is that in its Voronoi cell.", "charges_tried": ["+2", "+1", "0", "−1", "−2"], "site": "3 of 6", "place_angstrom": [4.6, 0.31, 3.54], "bonds_of_the_O_that_was_there_in_r2scan": "Sn at 1.97, Zn at 2.07, Zn at 2.24 Å", "the_host_cells_atoms_by_number_of_bonds_in_r2scan": {"O": {"2": 1, "3": 41, "4": 21}, "Sn": {"5": 8, "6": 13}, "Zn": {"3": 1, "4": 14, "5": 4, "6": 2}}, "structure_before_relaxing_made_from_the_r2scan_host": {"lattice_angstrom": [[10.747, 0.144, -0.182], [0.147, 10.526, 0.049], [-0.184, 0.046, 11.18]], "positions_angstrom": {"O1": [6.82, 2.32, 3.03], "O2": [4.35, 3.52, 1.99], "O3": [1.56, 0.94, 6.04], "O4": [7.08, 4.97, 2.16], "O5": [7.14, 5.18, 10.19], "O6": [6.42, 7.55, 11.11], "O7": [0.71, 6.9, 3.34], "O8": [3.23, 8.12, 7.2], "O9": [0.74, 7.63, 8.94], "O10": [10.51, 2.65, 7.23], "O11": [6.97, 9.9, 4.93], "O12": [10.38, 9.88, 4.13], "O13": [8.14, 3.71, 7.45], "O14": [9.22, 7.09, 1.08], "O15": [3.57, 2.72, 4.44], "O16": [8.65, 7.45, 4.79], "O17": [3.98, 8.42, 2.37], "O18": [5.56, 3.56, 8.51], "O19": [9.0, 10.28, 1.5], "O20": [3.34, 8.8, 10.35], "O21": [5.9, 2.5, 5.88], "O22": [1.92, 6.29, 5.55], "O23": [2.6, 9.15, 4.46], "O24": [1.3, 2.21, 9.91], "O25": [6.49, 4.95, 4.73], "O26": [5.84, 9.94, 0.78], "O27": [9.66, 2.1, 3.39], "O28": [3.05, 2.8, 7.58], "O29": [10.32, 4.84, 9.75], "O30": [8.89, 2.28, 9.84], "O31": [3.14, 5.52, 3.11], "O32": [10.57, 8.87, 6.55], "O33": [1.15, 9.35, 1.92], "O34": [1.94, 5.27, 8.32], "O35": [4.54, 6.24, 0.67], "O36": [6.33, 1.92, 11.17], "O37": [4.3, 4.94, 6.59], "O38": [1.01, 3.81, 4.9], "O39": [1.94, 10.29, 8.63], "O40": [1.55, 3.63, 1.38], "O41": [9.92, 10.72, 8.69], "O42": [3.38, 4.0, 10.57], "O43": [7.91, 9.71, 10.26], "O44": [10.13, 5.88, 6.5], "O45": [10.47, 9.08, 10.67], "O46": [4.6, 10.59, 6.8], "O47": [6.67, 6.29, 7.18], "O48": [10.79, 1.36, 0.62], "O49": [6.79, 7.93, 2.67], "O50": [8.1, 8.82, 7.16], "O51": [8.65, 0.95, 5.89], "O52": [4.24, 0.82, 9.42], "O53": [1.63, 6.42, 0.53], "O54": [9.17, 5.02, 3.72], "O55": [5.76, 8.98, 8.79], "O56": [9.34, 3.94, 0.85], "O57": [4.66, 6.38, 8.94], "O58": [1.47, 1.1, 3.34], "O59": [4.83, 7.46, 4.8], "O60": [6.83, 0.99, 8.24], "O61": [3.39, 1.13, 1.27], "O62": [8.62, 7.1, 9.06], "Sn63": [8.69, 1.75, 7.75], "Sn64": [4.8, 8.21, 0.55], "Sn65": [8.45, 3.46, 2.54], "Sn66": [10.47, 0.45, 2.45], "Sn67": [0.3, 7.62, 1.49], "Sn68": [7.52, 6.29, 3.62], "Sn69": [10.86, 5.73, 4.62], "Sn70": [1.47, 1.63, 7.98], "Sn71": [6.08, 0.25, 10.08], "Sn72": [10.66, 3.22, 10.93], "Sn73": [2.84, 7.24, 4.0], "Sn74": [9.73, 8.71, 8.5], "Sn75": [3.09, 5.03, 1.15], "Sn76": [2.69, 2.49, 2.64], "Sn77": [3.8, 9.54, 8.42], "Sn78": [9.28, 0.36, 10.7], "Sn79": [6.56, 6.97, 9.16], "Sn80": [8.96, 9.43, 5.39], "Sn81": [5.5, 9.03, 3.79], "Sn82": [6.33, 4.29, 6.68], "Sn83": [3.76, 4.58, 8.67], "Zn84": [6.49, 9.94, 7.06], "Zn85": [1.63, 7.0, 7.34], "Zn86": [8.45, 6.78, 6.69], "Zn87": [1.22, 9.57, 5.7], "Zn88": [3.29, 12.52, 10.73], "Zn89": [3.48, 0.83, 5.2], "Zn90": [1.49, 9.11, 10.17], "Zn91": [2.88, 10.1, 2.59], "Zn92": [0.2, 2.08, 5.11], "Zn93": [7.9, 8.67, 1.0], "Zn94": [4.91, 1.86, 7.58], "Zn95": [9.08, 5.74, -0.34], "Zn96": [4.62, 6.89, 6.7], "Zn97": [2.78, 4.05, 5.71], "Zn98": [1.08, 5.97, 9.87], "Zn99": [5.31, 3.67, 3.74], "Zn100": [6.99, 3.27, 9.94], "Zn101": [7.03, 1.41, 4.76], "Zn102": [5.46, 1.4, 1.66], "Zn103": [10.04, 4.49, 7.8], "Zn104": [6.26, 5.5, 0.57]}}, "gap_in_hse06_ev": 2.51, "gap_in_r2scan_ev": 1.28, "levels": [{"charges": "+2/+1", "above_valence_edge_in_hse06_ev": 2.65, "below_conduction_edge_in_hse06_ev": -0.14, "above_valence_edge_in_r2scan_ev": 1.6, "notes_on_hse06": ["Here it lies above the conduction edge, so charge +1 is at best metastable."]}, {"charges": "+1/0", "above_valence_edge_in_hse06_ev": 2.08, "below_conduction_edge_in_hse06_ev": 0.43, "above_valence_edge_in_r2scan_ev": 1.18}, {"charges": "0/−1", "above_valence_edge_in_hse06_ev": null, "below_conduction_edge_in_hse06_ev": null, "notes_on_hse06": ["Here there is no value, as a carrier is spread over the cell at charge −1."]}, {"charges": "−1/−2", "above_valence_edge_in_hse06_ev": null, "below_conduction_edge_in_hse06_ev": null, "notes_on_hse06": ["Here there is no value, as a carrier is spread over the cell at charge −1 and −2."]}, {"charges": "+2/0", "above_valence_edge_in_hse06_ev": 2.36, "below_conduction_edge_in_hse06_ev": 0.15, "above_valence_edge_in_r2scan_ev": 1.39}], "vertical_levels": [{"from_charge": "+1", "to_charge": "+2", "above_valence_edge_in_hse06_ev": 1.28, "below_conduction_edge_in_hse06_ev": 1.22}, {"from_charge": "+1", "to_charge": "0", "above_valence_edge_in_hse06_ev": 3.03, "below_conduction_edge_in_hse06_ev": -0.52, "notes_on_hse06": ["Here it lies within the conduction band."]}, {"from_charge": "0", "to_charge": "+1", "above_valence_edge_in_hse06_ev": 0.83, "below_conduction_edge_in_hse06_ev": 1.68}], "u_by_charge_in_hse06_ev": {"+1": -0.57}, "neutral_formation_energy_as_first_relaxed_in_hse06_ev": 2.44, "neutral_formation_energy_as_first_relaxed_in_r2scan_ev": 2.64, "gained_by_the_glass_itself_in_hse06_ev": 0.25, "gained_by_the_glass_itself_in_r2scan_ev": 0.15, "states_in_hse06": [{"charge": "+2", "unpaired_electrons": 0, "lowest_of_the_charges_tried_at_fermi_levels": "below 2.36 eV", "formation_energy_in_hse06_ev": -2.31, "formation_energy_in_r2scan_ev": -0.16, "correction_included_in_hse06_ev": 0.38, "O_atoms_that_moved_over_1.2_angstrom_and_may_have_moved_the_defect": 1, "unpaired_electrons_tried_in_either_method": [0], "starts": {"HSE06": 1, "r²SCAN": 9}, "largest_force_ev_per_angstrom": 0.02, "relaxed_positions_of_atoms_that_moved_over_0.15_angstrom": {"O1": [6.73, 2.45, 2.98], "O2": [3.95, 4.24, 2.62], "O3": [1.37, 0.93, 6.11], "O4": [7.19, 5.07, 2.2], "O7": [-0.3, 7.03, 3.43], "O9": [0.61, 7.65, 8.77], "O11": [6.83, 10.08, 4.59], "O12": [10.24, 9.97, 4.1], "O13": [8.02, 3.63, 7.7], "O14": [9.32, 7.03, 0.96], "O15": [3.64, 2.23, 4.5], "O16": [7.96, 7.63, 4.54], "O17": [4.34, 8.79, 2.62], "O18": [5.44, 3.56, 8.6], "O21": [5.8, 2.37, 6.09], "O22": [1.83, 6.64, 5.35], "O23": [2.67, 9.47, 4.59], "O25": [6.87, 4.76, 4.96], "O29": [10.26, 4.73, 9.66], "O30": [9.05, 2.13, 9.84], "O31": [2.18, 6.58, 2.6], "O32": [10.37, 8.75, 6.32], "O33": [1.27, 9.29, 2.2], "O35": [4.54, 6.41, 1.05], "O38": [1.35, 3.81, 4.63], "O41": [9.94, 10.55, 8.59], "O42": [3.44, 4.12, 10.7], "O44": [9.94, 5.73, 6.21], "O45": [10.62, 9.02, 10.89], "O48": [10.92, 1.29, 0.59], "O49": [6.99, 7.84, 2.23], "O50": [7.9, 8.87, 6.99], "O51": [8.46, 0.95, 5.91], "O53": [1.5, 6.38, 0.24], "O54": [9.37, 4.9, 3.59], "O59": [4.84, 7.25, 4.76], "O61": [3.65, 1.43, 1.58], "Sn64": [4.87, 8.33, 0.64], "Sn67": [0.52, 7.57, 1.55], "Sn68": [8.52, 6.58, 2.8], "Sn69": [11.04, 5.67, 4.53], "Sn73": [3.01, 7.62, 4.04], "Sn74": [9.57, 8.6, 8.18], "Sn75": [2.94, 5.23, 1.1], "Sn76": [2.62, 2.73, 2.87], "Sn78": [9.44, 0.25, 10.64], "Sn80": [8.77, 9.51, 5.3], "Sn81": [6.07, 8.46, 3.82], "Sn82": [6.24, 4.16, 6.77], "Zn86": [8.06, 6.17, 5.86], "Zn87": [0.99, 9.62, 5.61], "Zn88": [3.34, 12.59, 10.85], "Zn89": [3.27, 0.59, 5.43], "Zn90": [1.45, 8.95, 10.05], "Zn91": [2.9, 10.32, 2.56], "Zn93": [7.98, 8.73, 0.72], "Zn94": [4.81, 1.82, 7.74], "Zn95": [9.09, 5.71, -0.52], "Zn97": [3.05, 3.59, 5.79], "Zn98": [0.88, 5.94, 9.64], "Zn99": [5.69, 4.28, 3.51], "Zn101": [6.89, 1.59, 4.78], "Zn102": [5.68, 1.46, 1.57], "Zn103": [9.85, 4.49, 7.71]}}, {"charge": "+1", "unpaired_electrons": 1, "carriers": "on or beside the defect", "formation_energy_in_hse06_ev": 0.34, "formation_energy_in_r2scan_ev": 1.45, "correction_included_in_hse06_ev": 0.05, "O_atoms_that_moved_over_1.2_angstrom_and_may_have_moved_the_defect": 1, "atoms_with_most_spin": [{"atom": "Sn81", "spin": 0.34, "from_where_the_vacancy_was_made_angstrom": 2.7, "bonds": "O at 1.99, O at 2.06, O at 2.09, O at 2.26, O at 2.33 Å"}, {"atom": "O59", "spin": 0.15, "from_where_the_vacancy_was_made_angstrom": 4.0, "bonds": "Sn at 2.00, Zn at 2.05, Sn at 2.09 Å"}, {"atom": "O11", "spin": 0.15, "from_where_the_vacancy_was_made_angstrom": 2.6, "bonds": "Zn at 1.96, Sn at 2.03, Sn at 2.06 Å"}], "unpaired_electrons_tried_in_either_method": [1], "starts": {"HSE06": 1, "r²SCAN": 19}, "largest_force_ev_per_angstrom": 0.019, "relaxed_positions_of_atoms_that_moved_over_0.15_angstrom": {"O1": [6.73, 2.52, 2.97], "O2": [3.94, 4.24, 2.59], "O3": [1.34, 0.89, 6.13], "O4": [7.17, 5.11, 2.21], "O7": [-0.35, 7.11, 3.44], "O8": [3.38, 8.07, 7.22], "O9": [0.62, 7.63, 8.74], "O11": [7.16, 10.23, 4.35], "O12": [10.38, 10.17, 4.23], "O13": [8.04, 3.64, 7.74], "O15": [3.68, 2.24, 4.53], "O16": [7.99, 7.64, 4.59], "O17": [4.19, 8.78, 2.53], "O21": [5.9, 2.33, 6.13], "O22": [1.79, 6.72, 5.32], "O23": [2.72, 9.41, 4.64], "O25": [6.9, 4.73, 4.97], "O29": [10.25, 4.73, 9.65], "O30": [9.05, 2.12, 9.87], "O31": [2.07, 6.49, 2.61], "O32": [10.38, 8.71, 6.32], "O33": [1.27, 9.25, 2.21], "O35": [4.5, 6.39, 1.03], "O38": [1.49, 3.91, 4.51], "O41": [9.93, 10.54, 8.63], "O42": [3.41, 4.12, 10.67], "O44": [9.98, 5.67, 6.16], "O45": [10.62, 9.0, 10.86], "O48": [10.93, 1.29, 0.58], "O49": [6.92, 7.89, 2.31], "O50": [7.93, 8.99, 6.98], "O53": [1.5, 6.41, 0.22], "O54": [9.38, 4.95, 3.54], "O59": [4.79, 7.0, 4.6], "O61": [3.66, 1.5, 1.56], "Sn64": [4.86, 8.32, 0.65], "Sn67": [0.48, 7.56, 1.54], "Sn68": [8.47, 6.64, 2.81], "Sn69": [11.08, 5.68, 4.45], "Sn73": [3.0, 7.6, 3.95], "Sn74": [9.58, 8.6, 8.17], "Sn75": [2.92, 5.22, 1.09], "Sn76": [2.56, 2.78, 2.96], "Sn78": [9.45, 0.22, 10.68], "Sn80": [8.83, 9.51, 5.26], "Sn81": [6.02, 8.56, 3.96], "Sn82": [6.27, 4.15, 6.78], "Zn84": [6.39, 10.03, 7.17], "Zn85": [1.77, 7.01, 7.25], "Zn86": [8.1, 6.14, 5.85], "Zn88": [3.33, 12.61, 10.88], "Zn89": [3.24, 0.59, 5.37], "Zn90": [1.46, 8.91, 10.04], "Zn91": [2.94, 10.35, 2.46], "Zn92": [-0.31, 1.64, 5.33], "Zn93": [7.88, 8.81, 0.82], "Zn94": [4.8, 1.82, 7.72], "Zn95": [9.08, 5.73, -0.52], "Zn97": [3.01, 3.61, 5.79], "Zn98": [0.89, 5.93, 9.63], "Zn99": [5.67, 4.37, 3.51], "Zn101": [6.92, 1.61, 4.74], "Zn102": [5.65, 1.53, 1.6], "Zn103": [9.89, 4.49, 7.69], "Zn104": [6.22, 5.65, 0.59]}}, {"charge": "0", "unpaired_electrons": 0, "carriers": "on or beside the defect", "lowest_of_the_charges_tried_at_fermi_levels": "above 2.36 eV", "formation_energy_in_hse06_ev": 2.42, "formation_energy_in_r2scan_ev": 2.62, "O_atoms_that_moved_over_1.2_angstrom_and_may_have_moved_the_defect": 1, "other_minima": [{"uncorrected_energy_over_this_in_hse06_ev": 0.27, "unpaired_electrons": 0}], "unpaired_electrons_tried_in_either_method": [0, 2], "starts": {"HSE06": 2, "r²SCAN": 28}, "largest_force_ev_per_angstrom": 0.034, "relaxed_positions_of_atoms_that_moved_over_0.15_angstrom": {"O1": [6.8, 2.47, 2.93], "O2": [3.92, 4.25, 2.57], "O3": [1.37, 0.89, 6.14], "O4": [7.13, 5.18, 2.26], "O7": [-0.37, 7.18, 3.47], "O8": [3.46, 7.99, 7.21], "O9": [0.64, 7.62, 8.72], "O11": [7.37, 10.29, 4.21], "O12": [10.45, 10.23, 4.27], "O13": [8.06, 3.65, 7.75], "O15": [3.67, 2.23, 4.55], "O16": [8.04, 7.66, 4.64], "O17": [4.01, 8.75, 2.43], "O21": [5.94, 2.31, 6.13], "O22": [1.78, 6.76, 5.31], "O23": [2.76, 9.36, 4.66], "O25": [6.92, 4.76, 4.99], "O29": [10.26, 4.73, 9.67], "O30": [9.03, 2.12, 9.89], "O31": [1.99, 6.45, 2.61], "O32": [10.41, 8.73, 6.33], "O33": [1.21, 9.28, 2.19], "O35": [4.5, 6.36, 1.05], "O38": [1.49, 3.93, 4.52], "O41": [9.93, 10.54, 8.65], "O44": [10.0, 5.67, 6.17], "O45": [10.61, 8.98, 10.83], "O48": [10.91, 1.29, 0.59], "O49": [6.88, 7.96, 2.41], "O50": [7.97, 9.03, 6.98], "O51": [8.71, 1.08, 5.95], "O53": [1.52, 6.44, 0.2], "O54": [9.38, 5.0, 3.53], "O57": [4.64, 6.34, 9.15], "O58": [1.55, 1.13, 3.21], "O59": [4.69, 6.62, 4.42], "O61": [3.66, 1.52, 1.56], "Sn67": [0.45, 7.57, 1.55], "Sn68": [8.45, 6.71, 2.83], "Sn69": [11.08, 5.71, 4.43], "Sn73": [3.03, 7.57, 3.88], "Sn74": [9.6, 8.6, 8.18], "Sn75": [2.89, 5.21, 1.08], "Sn76": [2.57, 2.79, 2.97], "Sn78": [9.44, 0.2, 10.69], "Sn80": [8.89, 9.56, 5.26], "Sn81": [6.07, 8.67, 4.16], "Sn82": [6.29, 4.13, 6.78], "Zn84": [6.4, 10.02, 7.18], "Zn85": [1.81, 6.99, 7.24], "Zn86": [8.12, 6.16, 5.88], "Zn88": [3.32, 12.61, 10.87], "Zn89": [3.27, 0.55, 5.34], "Zn90": [1.47, 8.89, 10.04], "Zn91": [2.91, 10.35, 2.39], "Zn92": [-0.28, 1.65, 5.34], "Zn93": [7.75, 8.96, 0.94], "Zn94": [4.81, 1.81, 7.72], "Zn95": [9.09, 5.75, -0.5], "Zn96": [4.72, 6.75, 6.45], "Zn97": [3.01, 3.59, 5.81], "Zn98": [0.9, 5.91, 9.62], "Zn99": [5.5, 4.93, 3.61], "Zn101": [6.93, 1.62, 4.69], "Zn102": [5.64, 1.61, 1.61], "Zn103": [9.92, 4.49, 7.68], "Zn104": [6.23, 5.64, 0.6]}}, {"charge": "−1", "unpaired_electrons": 1, "carriers": "some spread over the cell", "O_atoms_that_moved_over_1.2_angstrom_and_may_have_moved_the_defect": 1, "atoms_with_most_spin": [{"atom": "Sn69", "spin": 0.03, "from_where_the_vacancy_was_made_angstrom": 6.8, "bonds": "O at 2.00, O at 2.02, O at 2.05, O at 2.06, O at 2.10 Å"}], "unpaired_electrons_tried_in_either_method": [1], "starts": {"HSE06": 3, "r²SCAN": 31}, "largest_force_ev_per_angstrom": 0.036, "relaxed_positions_of_atoms_that_moved_over_0.15_angstrom": {"O1": [6.78, 2.46, 2.93], "O2": [3.92, 4.24, 2.58], "O3": [1.37, 0.88, 6.14], "O4": [7.11, 5.17, 2.26], "O7": [-0.38, 7.18, 3.46], "O8": [3.47, 7.98, 7.21], "O9": [0.65, 7.61, 8.72], "O11": [7.38, 10.29, 4.18], "O12": [10.45, 10.22, 4.26], "O13": [8.05, 3.65, 7.74], "O15": [3.67, 2.22, 4.55], "O16": [8.03, 7.66, 4.64], "O17": [4.01, 8.75, 2.43], "O21": [5.95, 2.29, 6.13], "O22": [1.78, 6.75, 5.31], "O23": [2.76, 9.35, 4.66], "O25": [6.92, 4.76, 4.99], "O29": [10.25, 4.73, 9.66], "O30": [9.02, 2.12, 9.88], "O31": [1.98, 6.44, 2.61], "O32": [10.41, 8.72, 6.33], "O33": [1.2, 9.28, 2.17], "O35": [4.49, 6.36, 1.06], "O38": [1.49, 3.91, 4.53], "O41": [9.94, 10.55, 8.64], "O44": [9.99, 5.68, 6.16], "O45": [10.6, 8.98, 10.82], "O48": [10.91, 1.29, 0.58], "O49": [6.86, 7.96, 2.41], "O50": [7.97, 9.03, 6.98], "O51": [8.71, 1.08, 5.94], "O53": [1.52, 6.44, 0.19], "O54": [9.37, 5.0, 3.53], "O57": [4.63, 6.33, 9.16], "O59": [4.69, 6.62, 4.42], "O61": [3.65, 1.51, 1.55], "Sn64": [4.85, 8.29, 0.68], "Sn67": [0.44, 7.57, 1.55], "Sn68": [8.43, 6.7, 2.83], "Sn69": [11.08, 5.71, 4.43], "Sn73": [3.03, 7.56, 3.88], "Sn74": [9.6, 8.6, 8.18], "Sn75": [2.88, 5.2, 1.08], "Sn76": [2.57, 2.79, 2.98], "Sn78": [9.44, 0.21, 10.68], "Sn80": [8.89, 9.55, 5.26], "Sn81": [6.06, 8.68, 4.16], "Sn82": [6.29, 4.12, 6.77], "Zn84": [6.39, 10.01, 7.17], "Zn85": [1.81, 6.98, 7.24], "Zn86": [8.11, 6.15, 5.88], "Zn88": [3.32, 12.6, 10.87], "Zn89": [3.26, 0.54, 5.34], "Zn90": [1.47, 8.87, 10.06], "Zn91": [2.9, 10.35, 2.38], "Zn92": [-0.27, 1.67, 5.33], "Zn93": [7.77, 8.93, 0.93], "Zn94": [4.81, 1.8, 7.72], "Zn95": [9.08, 5.74, -0.5], "Zn96": [4.72, 6.74, 6.44], "Zn97": [3.0, 3.58, 5.81], "Zn98": [0.9, 5.91, 9.62], "Zn99": [5.5, 4.93, 3.6], "Zn101": [6.93, 1.61, 4.69], "Zn102": [5.64, 1.59, 1.61], "Zn103": [9.92, 4.49, 7.68]}}, {"charge": "−2", "unpaired_electrons": 0, "carriers": "some spread over the cell", "O_atoms_that_moved_over_1.2_angstrom_and_may_have_moved_the_defect": 1, "unpaired_electrons_tried_in_either_method": [0], "starts": {"HSE06": 1, "r²SCAN": 31}, "largest_force_ev_per_angstrom": 0.037, "relaxed_positions_of_atoms_that_moved_over_0.15_angstrom": {"O1": [6.76, 2.45, 2.93], "O2": [3.92, 4.24, 2.58], "O3": [1.36, 0.87, 6.14], "O4": [7.09, 5.17, 2.25], "O7": [-0.39, 7.17, 3.45], "O8": [3.47, 7.97, 7.22], "O9": [0.66, 7.61, 8.71], "O11": [7.39, 10.29, 4.16], "O12": [10.45, 10.2, 4.25], "O13": [8.05, 3.65, 7.73], "O15": [3.67, 2.21, 4.55], "O16": [8.02, 7.66, 4.64], "O17": [4.01, 8.75, 2.44], "O21": [5.95, 2.28, 6.13], "O22": [1.79, 6.74, 5.3], "O23": [2.75, 9.34, 4.66], "O25": [6.92, 4.75, 4.98], "O29": [10.24, 4.73, 9.64], "O30": [9.01, 2.12, 9.87], "O31": [1.98, 6.43, 2.61], "O32": [10.41, 8.72, 6.33], "O33": [1.2, 9.29, 2.15], "O34": [1.96, 5.24, 8.17], "O35": [4.49, 6.36, 1.07], "O38": [1.47, 3.89, 4.53], "O41": [9.94, 10.56, 8.62], "O44": [9.99, 5.68, 6.16], "O45": [10.59, 8.97, 10.8], "O46": [4.53, 10.54, 6.92], "O49": [6.84, 7.97, 2.4], "O50": [7.97, 9.04, 6.98], "O53": [1.52, 6.44, 0.19], "O54": [9.35, 4.99, 3.52], "O57": [4.63, 6.31, 9.16], "O59": [4.69, 6.61, 4.41], "O61": [3.65, 1.5, 1.55], "Sn64": [4.86, 8.29, 0.69], "Sn67": [0.43, 7.56, 1.54], "Sn68": [8.41, 6.7, 2.83], "Sn69": [11.07, 5.7, 4.42], "Sn73": [3.03, 7.55, 3.88], "Sn74": [9.61, 8.6, 8.19], "Sn75": [2.88, 5.2, 1.08], "Sn76": [2.57, 2.78, 2.98], "Sn77": [3.83, 9.42, 8.52], "Sn78": [9.44, 0.21, 10.67], "Sn80": [8.89, 9.55, 5.25], "Sn81": [6.05, 8.69, 4.16], "Sn82": [6.28, 4.12, 6.76], "Zn84": [6.38, 10.0, 7.16], "Zn85": [1.81, 6.97, 7.23], "Zn86": [8.11, 6.15, 5.88], "Zn88": [3.32, 12.59, 10.87], "Zn89": [3.25, 0.53, 5.33], "Zn90": [1.48, 8.85, 10.07], "Zn91": [2.89, 10.35, 2.37], "Zn92": [-0.26, 1.69, 5.32], "Zn93": [7.79, 8.9, 0.91], "Zn94": [4.81, 1.8, 7.72], "Zn95": [9.07, 5.74, -0.51], "Zn96": [4.71, 6.73, 6.43], "Zn97": [2.99, 3.57, 5.82], "Zn98": [0.9, 5.9, 9.62], "Zn99": [5.5, 4.92, 3.6], "Zn101": [6.93, 1.6, 4.68], "Zn102": [5.64, 1.58, 1.61], "Zn103": [9.92, 4.49, 7.67]}}]}